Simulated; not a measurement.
{"formula": "RbSmS2", "space_group": "R-3m", "property": "Bader charges", "method": {"name": "r²SCAN+rVV10, with Bader's analysis of the density", "program": "our DFT code", "known_error": "In our tests on ten compounds of lanthanides with 4f in the core, our DFT code's charge on the lanthanide was 0.03 to 0.08 e higher than VASP's, and no other element's differed by more."}, "notes": ["A Bader charge is not an oxidation state: in a salt it's usually smaller, and in an alloy it also counts how the atoms share the space.", "Our own script averages the atoms' charges, and gives any maximum of the density on a bond between two like atoms of a non-metal or metalloid to those atoms.", "The remaining notes are on the crystal's structure and ground state.", "Sm is calculated as trivalent, with its 4f electrons held in the core, so their moment and levels are left out. Its PAW file is pslibrary's, regenerated with an added f projector that was set by agreement with VASP.", "The gap in r²SCAN+rVV10 is usually too narrow, but the 4f levels that are left out, above all Pr's and Tb's, can really lie inside a wide gap, and make the real one narrower still."], "values": {"mean_charges_e": {"Rb": 0.8, "Sm": 1.96, "S": -1.38}, "mean_basin_volumes_Å3": {"Rb": 27.5, "Sm": 18.0, "S": 33.6}}, "structure": {"cell": {"a": 4.132, "c": 22.868}, "sites": [["Rb", "3a", 0, 0, 0], ["Sm", "3b", 0, 0, 0.5], ["S", "6c", 0, 0, 0.2326]], "relaxed_in": "r²SCAN+rVV10", "starting_structure": "a measured one from the Crystallography Open Database"}, "ground_state": {"method": "r²SCAN+rVV10", "program": "our DFT code", "energy_above_hull_meV_per_atom": 0, "magnetic_order_without_4f_moments": "none"}, "run_times": {"this_property": ["Our DFT code, r²SCAN+rVV10 single point with Bader charges (4 atoms, 392 k-points): 7 s on 4 vCPUs (AMD EPYC)."]}}